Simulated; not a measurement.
{"formula": "Ti2Si2O7", "space_group": "C2/m", "property": "Bader charges", "method": {"name": "r²SCAN+U (U = 1.4 eV on Ti), with Bader's analysis of the density", "program": "our DFT code", "known_error": "In our tests on over 100 crystals, our DFT code's and VASP's mean charges of an element differed by 0.01 e in the median, and by about 0.3 e at most, in perchlorates, where our DFT code's match a calculation with all the electrons."}, "notes": ["Sites are numbered by element in the order of the structure's list, and are given only where an element's atoms differ by 0.05 e or more.", "A Bader charge is not an oxidation state: in a salt it's usually smaller, and in an alloy it also counts how the atoms share the space.", "Our own script averages the atoms' charges, and gives any maximum of the density on a bond between two like atoms of a non-metal or metalloid to those atoms.", "The remaining notes are on the crystal's structure and ground state.", "r²SCAN+U can choose the wrong magnetic order, or give one to a crystal that really has none.", "A U can give moments to a compound with one d electron that really has none, as it does the metal SrVO₃, and VO₂, whose ions really pair."], "structure": {"cell": {"a": 6.401, "b": 8.435, "c": 4.606, "beta": 101.97}, "sites": [["Ti", "4g", 0, 0.3106, 0], ["Si", "4i", 0.2282, 0, 0.4067], ["O", "2c", 0, 0, 0.5], ["O", "4i", 0.3957, 0, 0.7249], ["O", "8j", 0.2397, 0.1589, 0.2075]], "relaxed_in": "r²SCAN+U (U = 1.4 eV on Ti)", "starting_structure": "a calculated one from the Open Quantum Materials Database"}, "values": {"mean_charges_e": {"Ti": 2.12, "Si": 3.34, "O": -1.56}, "charges_of_unlike_sites_e": {"O1": -1.7, "O2": -1.53, "O3": -1.54}, "mean_basin_volumes_Å3": {"Ti": 8.8, "Si": 2.7, "O": 14.1}}, "ground_state": {"method": "r²SCAN+U", "program": "our DFT code", "energy_above_hull_meV_per_atom": 3, "magnetic_order": "antiferromagnetic"}, "run_times": {"this_property": ["Our DFT code, r²SCAN+U single point with Bader charges (11 atoms, 324 k-points, spin-polarised): 24 s on 16 vCPUs (AMD EPYC)."]}}